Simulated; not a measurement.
{"formula": "Tb2Cr2C3", "space_group": "C2/m", "property": "electric field gradients and quadrupole couplings", "method": {"name": "r²SCAN", "program": "our DFT code", "known_error": "In our tests on 74 crystals, none a known magnet or with a U, 83 quadrupole couplings lay typically 10% from the measured ones, but small ones can be far off, and in four salts with nearly degenerate d orbitals Fe's Mössbauer splittings were mostly 1.6 to 3 times too large."}, "notes": ["The gradients are for atoms at rest. Vzz is the tensor's principal value of largest size. A coupling is the size of eQVzz/h, for the isotope's tabulated quadrupole moment Q (Stone, IAEA, INDC(NDS)-0833, 2021). A site's number counts its element's sites in the structure's order.", "The gradients are those of the magnetic state, whose order, uneven filling of the orbitals or slight distortion can give a site a gradient or an asymmetry that the structure's symmetry forbids. Where it makes a site's atoms differ, the largest is given. An NQR line leaves out the hyperfine field of that order, which would split it.", "In our tests on five metals of lanthanides with 4f in the core, each relaxed in both codes, our DFT code's and VASP's gradients at atoms other than the lanthanide and Pt differed by up to a quarter, and small ones and their asymmetries by more.", "Any hyperfine field from the 4f moments of Tb is left out.", "The remaining notes are on the crystal's structure and ground state.", "Tb is calculated as trivalent, with its 4f electrons held in the core, so their moment and levels are left out. Its PAW file is pslibrary's, regenerated with an added f projector that was set by agreement with VASP.", "r²SCAN can give a metal moments that are too large, or that the real one lacks, and can choose the wrong order."], "caution": "Some of these results are doubtful; see the notes after them.", "structure": {"cell": {"a": 10.386, "b": 3.405, "c": 5.572, "beta": 105.56}, "sites": [["Tb", "4i", 0.3951, 0, 0.6824], ["Cr", "4i", 0.1567, 0, 0.8916], ["C", "2a", 0, 0, 0], ["C", "4i", 0.2881, 0, 0.2266]], "relaxed_in": "r²SCAN", "starting_structure": "a calculated one from the Materials Project"}, "values": {"sites": {"Tb": {"Vzz_1e21_V_per_m2": null}, "Cr": {"Vzz_1e21_V_per_m2": 1.15, "asymmetry": 0.44, "Vzz_axis": "at 29° to its shortest bond (to C)", "isotope": "53Cr", "quadrupole_coupling_size_MHz": 4.18, "highest_NQR_line_MHz": 2.16}, "C1": {"Vzz_1e21_V_per_m2": -1.62, "asymmetry": 0.91}, "C2": {"Vzz_1e21_V_per_m2": 1.21, "asymmetry": 0.85}}}, "ground_state": {"method": "r²SCAN", "program": "our DFT code", "energy_above_hull_meV_per_atom": 0, "magnetic_order_without_4f_moments": "antiferromagnetic"}, "notes_on_the_results": {"notes": ["In 10²¹ V/m², Vzz comes out as −16.2 (asymmetry 0.63) at Tb. That isn't given as a value, since the 4f electrons are frozen as a round shell, which leaves out their own gradient.", "By Löwdin's projections, Cr's d orbitals hold 5.01 electrons, and dxy + dx²−y² − (dxz + dyz)/2 − dz² is +0.14, with z along the axis of Vzz. These counts move charge from anions to cations, so they compare only between sites with like neighbours, and to about 0.03 electron. A positive imbalance makes Vzz more positive, but uneven p orbitals, which aren't counted, often outweigh it.", "At C1 and C2, a coarser mesh of k-points may change the gradient by up to a quarter, or by 0.04 × 10²¹ V/m² where it is small.", "Where the asymmetry is near 1, Vzz's sign and axis say little."]}, "run_times": {"this_property": ["Our DFT code, r²SCAN single point with electric field gradients, 2 runs (14 atoms, spin-polarised): 77 s (486 k-points) and 1.9 min (960 k-points) on 16 vCPUs (AMD EPYC).", "Our DFT code, r²SCAN single point (14 atoms, 486 k-points, spin-polarised): 65 s on 16 vCPUs (AMD EPYC).", "Together these used 69 vCPU-minutes."]}}